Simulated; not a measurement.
{"formula": "ZrSnO3", "space_group": "R-3", "property": "spin–orbit splittings at the band edges", "method": {"name": "r²SCAN with spin–orbit coupling", "program": "dft", "known_error": "In our tests on 11 semiconductors with no atom heavier than tellurium, r²SCAN's split-off energies were typically 5% under the measured ones (in Carrier and Wei, arXiv:cond-mat/0403409), while its gaps are usually too narrow, and its spin splittings have had only one test against measurement (Sakano et al., arXiv:1205.3005)."}, "notes": ["The bands, and so the gap, were made self-consistent with spin–orbit coupling, with no atom moved.", "The crystal has an inversion, which with time reversal keeps every level twofold, so no band's spins are split.", "Coordinates of k are in the reciprocal axes of the conventional cell.", "The remaining notes are on the crystal's structure and ground state.", "The gap in r²SCAN+rVV10 is typically 20 to 30% too narrow, by our tests."], "values": {"r²SCAN_gap_without_the_coupling_eV": 2.4, "r²SCAN_gap_with_the_coupling_eV": 2.38, "valence_top_at": "Γ", "conduction_bottom_at": "near k = (0.23, 0.41, 0.2)", "valence_spin_splitting_meV": 0, "valence_spin_splitting_coefficient_α_eV_Å": 0, "conduction_spin_splitting_meV": 0, "conduction_spin_splitting_coefficient_α_eV_Å": 0}, "structure": {"cell": {"a": 5.425, "c": 20.283}, "sites": [["Zr", "6c", 0, 0, 0.1677], ["Sn", "6c", 0, 0, 0.392], ["O", "18f", 0.0017, 0.3425, 0.5542]], "relaxed_in": "r²SCAN+rVV10", "starting_structure": "a calculated one from the Alexandria database"}, "ground_state": {"method": "r²SCAN+rVV10", "program": "dft", "energy_above_hull_meV_per_atom": 165, "magnetic_order": "none"}, "notes_on_the_results": {"notes": ["Without the coupling, neither edge is a threefold level that lies clear of the other bands, so no split-off energy is given."]}, "run_times": {"this_property": ["r²SCAN single point, 2 runs (10 atoms): 5 s (245 k-points) and 7 s (81 k-points) on 4 vCPUs (AMD EPYC).", "r²SCAN single point with band energies, 3 runs (10 atoms, 81 k-points): from 4 s (bands at 15 k-points) to 12 s (bands at 41 k-points) on 4 vCPUs, summing to 25 s.", "r²SCAN+SOC single point with band energies (10 atoms, 81 k-points, with a search for the band edges over many further k-points): 9 s on 16 vCPUs (AMD EPYC).", "Together these used 4.9 vCPU-minutes."]}}